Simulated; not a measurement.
{"material": "amorphous SiO₂/largely crystalline HfO₂ with an oxide layer of 50% Al and 50% Dy, at 3.6×10¹⁴ cations/cm²", "family": "thinner and thicker dipole layers between amorphous silica and largely crystalline hafnia", "design": {"dopant": "Al", "codopant": "Dy", "share": 50, "cations": 4}, "added_cations_1e14_per_cm2": {"Al": 1.81, "Dy": 1.81}, "method": "Learned potentials made this structure. NEP89 quenched the two films, and PET-MAD relaxed them, and then, with every mass set to 25 u, melted the middle of the stack at 5000 K, held it at 3200 K for 4.5 ps, cooled it to 1400 K in 9 ps and then to 100 K, and relaxed it. r²SCAN in our DFT code at 500 eV (PAW, Γ point, dipole correction) then relaxed it for up to 12 steps, towards 0.12 eV/Å. Atoms tagged 0 stayed where the potentials put them, and those tagged 2 moved as one body. The undoped stacks' and crystalline oxides' values were calculated beforehand in our DFT code, with the same PAW files. A threshold shift is the vacuum step of a blank, which is the same stack with a layer of HfO₂, less this stack's. The learned potential is poor for open 4f shells, so it melted Y in place of Dy, and only the DFT relaxation tells the two apart. There Dy is trivalent, with its 4f electrons held in the core, so their levels are left out of the gap. The blank's layer has as many cations as this one. What HSE06 adds to the blank is taken from a blank with eight. No cell was tested for whether bonds still join the silica to the hafnia.", "check_against_measurements": "At this dose the method failed its check. With La, Al and Y, mean shifts from the blank were 0.165 V off, where predicting no shift gives 0.166, though the three came out in the measured order. From the stack with no layer, which wasn't the check's zero, they were 0.05 V off. The measured values were interpolated or scaled from other doses, and the other elements and quantities are unchecked at this one. Measured with Al alone, in other stacks: +40 mV for each 10¹⁴/cm² (Suarez-Segovia et al., IEEE Electron Device Letters), and +0.12 V for 0.56 nm of its oxide (Zheng et al., IEEE Transactions on Electron Devices, 2022). Measured with Dy alone, in other stacks: about −0.25 V from a 1 nm cap, of which an unknown share reached the interface (Van Elshocht et al., Journal of Vacuum Science and Technology B 27, 209, 2009).", "limits": "There is no silicon channel, gate metal or fixed charge, and the layer was put at the interface by hand. The potentials have no explicit long-range electrostatics. PET-MAD's energies favour large dipoles more than r²SCAN's do, so it probably exaggerates differences between layers. The slab's free faces can set its gap. The melt's height is fixed by an assumed volume for each oxide, which the added thickness mostly repeats.", "note": "This is one small glass. Its step scatters from glass to glass by 0.6 to 1.2 V, depending on the layer, so only the mean of many is a prediction. A state's shares are as our DFT code divides it among the atoms, and another division would give other shares.", "caution": "Some of these results are doubtful; see the notes after them.", "zero_of_the_shifts": "The blank only adds HfO₂ to HfO₂, which should shift nothing, yet its vacuum step lies 0.21 ± 0.05 V from that of the stack with no layer, for an unknown cause. So the zero of these shifts is unsure by about that much, and those from the blank were mostly more negative than the measured ones. This layer's mean shift is negative from the blank and positive from the stack with no layer, so the calculation doesn't show which way it moves a threshold.", "threshold_shift_of_all_cells_V": {"mean": -0.112, "standard_error": 0.088, "cells": 124, "mean_from_the_stack_with_no_layer": 0.103}, "r2SCAN": {"vacuum_step_hafnia_less_silica_eV": -1.24, "slab_gap_eV": 4.306, "highest_filled_state_shares": {"O": 0.95, "Si": 0.0, "Hf": 0.04, "Dy": 0.0, "Al": 0.0}, "lowest_empty_state_shares": {"O": 0.55, "Si": 0.37, "Hf": 0.06, "Dy": 0.02, "Al": 0.0}, "threshold_shift_V": -0.603, "largest_force_left_eV_per_angstrom": 1.876, "dopants": {"Al": {"effective_coordination_number": 4.33, "oxygen_bond_angstrom": 1.818, "share_of_its_oxygens_on_Si": 0.44, "share_of_its_oxygens_on_Hf": 0.56}, "Dy": {"effective_coordination_number": 4.56, "oxygen_bond_angstrom": 2.256, "share_of_its_oxygens_on_Si": 0.73, "share_of_its_oxygens_on_Hf": 0.45}}, "Si_O_Si_bridges": 39, "oxygens_on_one_Si": 17, "O_O_bonds": 0}, "structure_from_the_learned_potentials": {"cell_angstrom": [10.5, 10.5, 28.0], "elements": "O Si O Si O O O Si Si Si Si O O O O O O O Si O O O O O O O O Si Si O O O Si Si Si Si O O O O O Si O Si Si O O Si O O O Si Si Si O O Si O O O O O O O O O O Si Si O O Si O O O Hf Hf O O O O Hf Hf O O Hf O O O Hf Hf O Hf O O O O O O Hf Hf Hf O Hf Hf O O O O O O O O O Hf Hf Hf O O O O Hf Hf O O O Hf O O Hf O Hf Hf O Hf O O O O Hf O O O O O O Dy O Dy Al O O Al O", "tags": "0001110010001000011100110010001011000011000011100001111111001111101111101221112211222212211111211122221112111111111222212222221111212121221222221111111111", "positions_angstrom": [[5.39, 8.342, 5.92], [2.246, 3.444, 6.004], [2.34, 6.485, 7.988], [10.147, 8.887, 14.966], [8.48, 3.429, 10.976], [2.61, 9.736, 16.897], [1.194, 2.421, 5.286], [0.856, 8.887, 6.502], [7.321, 4.018, 10.058], [4.861, 2.137, 6.618], [2.404, 6.354, 6.359], [0.125, 1.775, 7.611], [9.796, 9.655, 10.544], [1.341, 10.381, 6.065], [5.27, 7.155, 8.236], [6.27, 3.005, 6.63], [5.158, 4.375, 8.479], [4.144, 2.949, 10.642], [2.587, 3.039, 10.957], [6.584, 5.235, 10.786], [3.773, 2.955, 5.711], [7.704, 4.504, 8.514], [2.373, 2.613, 12.488], [3.452, 7.772, 14.981], [3.962, 6.274, 5.99], [1.108, 8.76, 8.1], [2.574, 7.927, 10.133], [6.443, 4.4, 7.483], [5.823, 9.786, 6.534], [7.312, 9.922, 5.945], [8.541, 8.893, 14.559], [1.628, 7.661, 5.764], [4.372, 7.524, 13.638], [5.901, 2.021, 15.323], [0.986, 2.712, 8.591], [5.941, 8.342, 9.091], [6.418, 5.698, 6.491], [5.719, 9.681, 8.162], [2.898, 10.321, 11.051], [0.361, 7.381, 15.21], [4.353, 1.982, 8.169], [0.433, 1.247, 6.108], [5.031, 0.62, 6.06], [8.786, 10.09, 6.497], [9.695, 3.329, 11.99], [5.096, 8.62, 10.435], [7.504, 7.097, 12.83], [1.553, 7.498, 9.001], [9.752, 8.802, 6.234], [9.444, 0.815, 5.646], [1.853, 4.984, 5.669], [7.897, 3.608, 14.317], [0.677, 5.033, 10.286], [3.565, 8.891, 10.999], [9.384, 3.559, 13.6], [10.355, 1.92, 11.868], [7.269, 7.924, 14.177], [5.514, 0.504, 15.459], [0.121, 3.906, 9.238], [8.699, 10.322, 8.113], [7.559, 8.355, 9.476], [7.376, 2.128, 14.665], [8.043, 6.145, 17.986], [0.429, 6.546, 9.726], [1.756, 2.076, 9.882], [2.088, 3.343, 7.603], [2.211, 4.596, 10.581], [8.74, 9.446, 9.453], [4.974, 2.957, 9.293], [6.474, 2.628, 9.78], [8.024, 8.731, 18.074], [5.295, 6.881, 6.634], [3.539, 8.335, 12.52], [7.634, 0.547, 22.71], [7.306, 9.297, 20.896], [4.146, 6.018, 18.64], [4.036, 9.728, 15.322], [3.334, 0.77, 18.814], [10.075, 0.552, 22.659], [4.777, 9.304, 20.7], [5.648, 7.572, 19.125], [1.949, 3.962, 17.241], [0.943, 4.047, 21.185], [2.383, 4.046, 22.712], [4.824, 7.552, 22.658], [8.78, 5.798, 22.285], [0.763, 2.173, 17.15], [7.634, 4.047, 22.714], [2.056, 2.297, 20.897], [9.924, 2.226, 18.638], [2.939, 2.483, 14.42], [2.631, 5.962, 17.144], [7.069, 4.418, 17.431], [5.178, 8.957, 16.948], [2.384, 0.546, 22.711], [6.0, 2.7, 16.834], [0.374, 7.535, 18.623], [3.094, 7.836, 18.665], [7.306, 2.299, 20.898], [3.528, 5.797, 22.286], [3.529, 9.296, 22.285], [6.193, 4.049, 21.186], [3.183, 2.216, 16.752], [9.832, 5.612, 18.603], [6.68, 7.602, 17.303], [2.056, 9.297, 20.897], [3.485, 4.033, 18.63], [5.521, 5.763, 17.236], [7.143, 6.996, 15.474], [0.765, 4.066, 19.082], [1.737, 3.984, 15.128], [6.051, 3.883, 19.109], [2.858, 0.527, 14.388], [8.306, 4.369, 15.693], [4.738, 2.29, 18.525], [0.942, 0.548, 21.186], [8.78, 2.298, 22.287], [10.075, 4.053, 22.655], [10.029, 2.304, 20.701], [0.215, 5.208, 16.902], [7.634, 7.547, 22.711], [0.944, 7.548, 21.183], [8.779, 9.297, 22.286], [2.384, 7.546, 22.709], [10.028, 9.307, 20.7], [10.027, 5.806, 20.7], [4.379, 9.508, 18.69], [4.866, 6.125, 13.119], [10.451, 9.376, 16.558], [1.722, 7.761, 17.044], [2.056, 5.796, 20.897], [9.672, 9.558, 18.461], [6.193, 7.548, 21.185], [4.824, 2.88, 14.475], [6.193, 0.547, 21.185], [8.723, 3.81, 18.479], [7.306, 5.797, 20.899], [10.075, 7.552, 22.656], [0.779, 0.465, 18.994], [3.529, 2.296, 22.287], [4.778, 2.303, 20.703], [4.824, 4.052, 22.658], [4.824, 0.549, 22.657], [4.777, 5.806, 20.702], [6.927, 4.365, 13.366], [8.715, 0.777, 18.38], [0.955, 0.144, 12.003], [10.481, 4.778, 11.746], [10.435, 5.233, 14.832], [6.444, 5.724, 12.446], [5.797, 0.56, 19.062], [0.401, 9.693, 13.83], [2.026, 0.893, 17.601], [5.675, 8.574, 14.035]]}, "structure_after_r2SCAN": {"cell_angstrom": [10.5, 10.5, 28.0], "elements": "O Si O Si O O O Si Si Si Si O O O O O O O Si O O O O O O O O Si Si O O O Si Si Si Si O O O O O Si O Si Si O O Si O O O Si Si Si O O Si O O O O O O O O O O Si Si O O Si O O O Hf Hf O O O O Hf Hf O O Hf O O O Hf Hf O Hf O O O O O O Hf Hf Hf O Hf Hf O O O O O O O O O Hf Hf Hf O O O O Hf Hf O O O Hf O O Hf O Hf Hf O Hf O O O O Hf O O O O O O Dy O Dy Al O O Al O", "tags": "0001110010001000011100110010001011000011000011100001111111001111101111101221112211222212211111211122221112111111111222212222221111212121221222221111111111", "positions_angstrom": [[5.39, 8.342, 5.92], [2.246, 3.444, 6.004], [2.34, 6.485, 7.988], [9.991, 8.613, 14.963], [8.566, 3.096, 10.793], [1.951, 9.476, 16.864], [1.194, 2.421, 5.286], [0.856, 8.887, 6.502], [7.4, 3.892, 10.013], [4.861, 2.137, 6.618], [2.404, 6.354, 6.359], [0.125, 1.775, 7.611], [9.776, 9.689, 10.579], [1.341, 10.381, 6.065], [5.27, 7.155, 8.236], [6.27, 3.005, 6.63], [5.158, 4.375, 8.479], [4.106, 3.021, 10.623], [2.556, 3.07, 10.977], [6.822, 5.163, 10.783], [3.773, 2.955, 5.711], [7.704, 4.504, 8.514], [2.353, 2.634, 12.493], [3.645, 7.666, 14.772], [3.962, 6.274, 5.99], [1.108, 8.76, 8.1], [2.576, 7.893, 10.143], [6.443, 4.4, 7.483], [5.823, 9.786, 6.534], [7.312, 9.922, 5.945], [8.511, 8.557, 14.348], [1.628, 7.661, 5.764], [4.497, 7.522, 13.386], [5.407, 1.687, 15.383], [0.986, 2.712, 8.591], [5.941, 8.342, 9.091], [6.418, 5.698, 6.491], [5.719, 9.681, 8.162], [2.816, 10.364, 10.939], [0.203, 7.132, 15.243], [4.353, 1.982, 8.169], [0.433, 1.247, 6.108], [5.031, 0.62, 6.06], [8.786, 10.09, 6.497], [9.564, 3.183, 12.04], [5.077, 8.662, 10.409], [7.744, 6.244, 13.293], [1.553, 7.498, 9.001], [9.752, 8.802, 6.234], [9.444, 0.815, 5.646], [1.853, 4.984, 5.669], [7.328, 3.293, 14.206], [0.588, 5.011, 10.346], [3.539, 8.962, 10.923], [8.849, 3.44, 13.532], [10.37, 1.847, 12.228], [7.282, 7.55, 14.181], [4.907, 0.192, 15.289], [0.121, 3.906, 9.238], [8.699, 10.322, 8.113], [7.556, 8.366, 9.481], [6.906, 1.814, 14.754], [7.264, 5.858, 18.018], [0.423, 6.53, 9.748], [1.721, 2.107, 9.911], [2.088, 3.343, 7.603], [2.12, 4.624, 10.696], [8.736, 9.467, 9.473], [4.949, 2.968, 9.288], [6.436, 2.586, 9.751], [7.341, 8.409, 18.258], [5.295, 6.881, 6.634], [3.559, 8.494, 12.485], [6.86, 0.311, 22.703], [6.532, 9.061, 20.89], [3.534, 5.718, 18.601], [3.34, 9.522, 15.285], [2.612, 0.531, 18.799], [9.301, 0.316, 22.652], [4.004, 9.067, 20.694], [4.952, 7.317, 19.099], [1.216, 3.76, 17.24], [0.17, 3.81, 21.179], [1.609, 3.809, 22.705], [4.051, 7.315, 22.652], [8.006, 5.561, 22.279], [0.078, 1.937, 17.146], [6.86, 3.81, 22.708], [1.283, 2.06, 20.891], [9.208, 1.962, 18.613], [2.467, 2.46, 14.475], [2.019, 5.706, 17.144], [6.354, 4.169, 17.335], [4.536, 8.827, 16.955], [1.61, 0.31, 22.705], [5.453, 2.271, 16.941], [-0.329, 7.274, 18.802], [2.432, 7.564, 18.711], [6.532, 2.062, 20.892], [2.755, 5.56, 22.28], [2.756, 9.059, 22.279], [5.42, 3.812, 21.18], [2.518, 1.986, 16.748], [9.053, 5.363, 18.617], [6.005, 7.421, 17.288], [1.282, 9.061, 20.89], [2.742, 3.772, 18.621], [4.869, 5.57, 17.117], [6.885, 6.995, 15.644], [-0.002, 3.829, 19.055], [1.065, 3.82, 15.146], [5.267, 3.752, 19.054], [2.407, 0.522, 14.23], [7.542, 4.206, 15.545], [4.027, 2.05, 18.519], [0.169, 0.311, 21.18], [8.006, 2.061, 22.28], [9.301, 3.816, 22.649], [9.255, 2.068, 20.695], [-0.472, 5.175, 16.915], [6.861, 7.31, 22.704], [0.17, 7.311, 21.177], [8.005, 9.06, 22.279], [1.61, 7.309, 22.703], [9.254, 9.07, 20.693], [9.254, 5.57, 20.694], [3.664, 9.274, 18.675], [4.83, 6.095, 12.791], [9.889, 9.005, 16.605], [0.984, 7.43, 17.246], [1.282, 5.559, 20.89], [8.98, 9.298, 18.461], [5.42, 7.311, 21.179], [4.372, 2.727, 14.707], [5.419, 0.31, 21.178], [8.009, 3.533, 18.342], [6.533, 5.56, 20.893], [9.301, 7.316, 22.65], [0.063, 0.227, 18.992], [2.755, 2.06, 22.281], [4.005, 2.066, 20.696], [4.05, 3.815, 22.652], [4.051, 0.312, 22.651], [4.004, 5.569, 20.695], [6.295, 3.718, 13.069], [8.043, 0.502, 18.222], [1.007, 0.067, 12.183], [10.303, 4.669, 11.771], [9.734, 5.157, 14.791], [6.366, 5.36, 12.441], [5.067, 0.32, 19.081], [0.391, 9.391, 13.955], [1.33, 0.656, 17.578], [5.945, 8.32, 13.572]]}, "notes_on_the_results": {"known_limit": "Where our DFT code holds a lanthanide's 4f shell in the core, it uses pslibrary's PAW files with an added f projector. That projector was set by agreement with VASP, so a repeat in VASP isn't wholly independent. "}, "run_times": ["melt and quench of 2 cells with the learned potential PET-MAD, 64 runs (154 atoms): 1,965 to 4,939 s each on 4 vCPUs (AMD EPYC, Intel Xeon).", "r²SCAN relaxation in our DFT code, 126 runs (154 atoms): 100 to 594 s each on 16 vCPUs (AMD EPYC, Intel Xeon).", "HSE06 single point in our DFT code, 4 runs (154 atoms): 413 to 609 s each on 16 vCPUs (AMD EPYC)."]}